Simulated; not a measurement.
{"formula": "Bi2AsS2", "space_group": "C2/m", "property": "large polarons", "method": {"name": "r²SCAN+rVV10, by Fröhlich's model and Feynman's solution of it, from the band masses, the Born charges and the vibrations at Γ, with the response to a field in r²SCAN", "program": "dft", "known_error": "In our tests on six simple semiconductors and halides, the electrons' coupling lay within 20% of the value that follows from measurements in five (listed by Devreese, arXiv:cond-mat/0004497) and was half of it in CuCl (whose measured phonon we took from memory), and holes, edges of d or f bands and compounds of Pb, Bi or Po weren't tested."}, "notes": ["Spin–orbit coupling is left out. Where an edge is made of the levels of Bi or As, other than s levels, it can change that carrier's mass severalfold, and the other values change with the mass.", "Masses are in electron masses, at the polar phonons' energy from each band edge, and α is the Fröhlich coupling. The model leaves out short-range forces, which can trap a carrier whatever its α.", "Here k is in the reciprocal vectors of the cell that is given.", "The remaining notes are on the crystal's structure and ground state.", "Without spin–orbit coupling, the gap in r²SCAN+rVV10 of a compound of Pb, Bi or Po can be far wider than the real one, as it is in PbTe and Bi₂Te₃.", "With spin–orbit coupling a gap in r²SCAN+rVV10 is usually too narrow, so it needn't be nearer the real one than the gap without."], "caution": "Some of these results are doubtful; see the notes after them.", "values": {"electron_frohlich_coupling": null, "electron_polaron_binding_meV": null, "electron_polaron_mass_m_e": null, "hole_frohlich_coupling": 0.571, "hole_polaron_binding_meV": 12, "hole_polaron_mass_m_e": 0.29, "mean_longitudinal_polar_phonon_meV": 21}, "structure": {"cell": {"a": 10.841, "b": 4.057, "c": 12.699, "beta": 112.94}, "sites": [["Bi", "4i", 0.087, 0, 0.3975], ["Bi", "4i", 0.2736, 0, 0.8331], ["As", "4i", 0.1152, 0, 0.0088], ["S", "4i", 0.3317, 0, 0.4211], ["S", "4i", 0.4737, 0, 0.7634]], "relaxed_in": "r²SCAN+rVV10", "starting_structure": "a calculated one, made by putting other elements into a structure from the Materials Project or the Crystallography Open Database and relaxing it with the learned potential PET-OMat"}, "ground_state": {"method": "r²SCAN+rVV10", "program": "dft", "energy_above_hull_meV_per_atom": 15, "magnetic_order": "none"}, "notes_on_the_results": {"notes": ["ε∞ is 15.10 and ε₀ is 41.3, and 1/ε∞ − 1/ε₀, as a mean over directions, is 0.0397. The longitudinal polar modes that screen most lie between 8 and 36 meV. One mean stands for them only roughly.", "Electrons, at the zone-boundary point k = (1, 0, −0.5): the conductivity mass is 0.19, and α uses ⟨√m⟩² = 0.32. Summed over the polar modes, α is 0.62, and with a mean phonon of 21 meV the length √(ħ/2mω) is 23.8 Å. The polaron is bound by 13.2 meV, and its mass is 0.23. With the band's anisotropy, the coupling is taken to add to the polaron's mass as α = 0.94 would in a round band. By direction and band, the masses run from about 0.072 to 1.2 or more, so one mass stands for them only roughly. None of these numbers for the electrons counts as a value, since in r²SCAN+rVV10 another valley at a point near k = (1, 0.25, 0), or a flat stretch of the band, lies within 0.05 eV of their edge, and the model leaves that out.", "Holes, at the zone-boundary point k = (1, 0, 0): the conductivity mass is 0.26, and α uses ⟨√m⟩² = 0.29. Summed over the polar modes, α is 0.57, and with a mean phonon of 21 meV the length √(ħ/2mω) is 25.2 Å. The polaron is bound by 12.1 meV, and its mass is 0.29. By direction and band, the masses run from about 0.15 to 0.51 or more, so one mass stands for them only roughly.", "With so narrow a calculated gap, ε∞ and a light band's mass can be far off, and the polarons' values with them.", "Spin–orbit coupling closes the gap in r²SCAN+rVV10, so these values, which leave it out, may be far off."]}, "run_times": {"this_property": ["r²SCAN+rVV10 finite-difference Γ-point phonons with their ground state (10 atoms, 180 k-points): 1.9 min on 16 vCPUs (AMD EPYC).", "r²SCAN DFPT permittivity and Born charges with their ground state (10 atoms, 180 k-points, further k-points of its own for the field's response): 2.2 min on 16 vCPUs (AMD EPYC).", "r²SCAN+rVV10 single point with band energies, 4 runs (10 atoms, 108 k-points): from 7 s (bands at 35 k-points) to 11 s (bands at 105 k-points) on 16 vCPUs (AMD EPYC), summing to 35 s.", "r²SCAN+rVV10 single point with band energies (10 atoms, 108 k-points, bands at 9 k-points): 14 s on 4 vCPUs (AMD EPYC).", "Together these used 76 vCPU-minutes."]}}